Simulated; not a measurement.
{"formula": "K8Au2O3", "space_group": "C2/m", "property": "relaxed structure and formation energy", "method": {"name": "r²SCAN+rVV10", "program": "our DFT code"}, "notes": ["A learned potential took the relaxation's first steps, and DFT finished it. No distortion of lower symmetry was looked for, except any that an order of spins or orbitals brings, so the crystal may be unstable against one.", "The values with spin–orbit coupling rest on a further run, with no atom moved. All the others leave it out. In our tests on six compounds, our DFT code and VASP differed by 0.01 eV per atom on average in the coupling's effect on the formation energy.", "The hull is built from a list of measured and predicted phases of these elements, in the same method. Most of those were relaxed by a learned potential and then loosely by DFT, which in a few left the potential's cell as it was.", "In our tests the cohesive energies of 22 transition metals missed by 0.4 eV per atom on average, and a compound carries its elements' errors in proportion.", "A label such as K1 counts that element's sites, in the structure's order.", "The formation energy is relative to bcc K, fcc Au and O₂ molecules.", "Our list of phases has no other structure of this formula, so none was compared.", "In our tests on compounds of Rh, Ir, Pd, Pt or Au with oxygen or a halogen, the gap in r²SCAN+rVV10 was typically 30 to 50% narrower than HSE06's, which may itself be too wide."], "values": {"formation_energy_eV_per_atom": -0.841, "energy_above_hull_meV_per_atom": 83, "cohesive_energy_eV_per_atom": 2.65, "band_gap_eV": 1.14, "gap_is_direct": false, "least_direct_gap_eV": 1.2, "density_g_per_cm3": 3.1, "volume_Å3_per_atom": 31.1, "magnetic_order": "none", "formation_energy_with_spin_orbit_eV_per_atom": -0.82, "band_gap_with_spin_orbit_eV": 1.1, "least_direct_gap_with_spin_orbit_eV": 1.15, "dimensions_of_bonding": 3, "is_polar": false, "nearest_neighbours_Å": {"K–O": 2.55, "K–Au": 3.26}, "neighbours": {"K1": "3 O (1 at 2.63 and 2 at 2.70 Å), 2 K at 3.31 Å and 1 Au at 3.37 Å", "K2": "2 O at 2.57 Å (99° apart), 1 K at 3.34 Å and 1 Au at 3.35 Å", "K3": "2 O at 2.55 and 2.57 Å (104° apart), 2 Au at 3.26 and 3.39 Å and 1 K at 3.31 Å", "Au": "6 K at 3.26 to 3.39 Å [distorted trigonal prism]", "O1": "6 K (4 at 2.55 and 2 at 2.63 Å) [OK₆ octahedron, angles 79 to 101°]", "O2": "6 K (4 at 2.57 and 2 at 2.70 Å) [OK₆ octahedron, angles 78 to 103°]"}, "lowest_mixture_of_other_formulas": [{"formula": "K2O", "space_group": "Fm-3m", "share_of_atoms": 0.692, "formation_energy_eV_per_atom": -1.214, "structure_is_from": "the Materials Project"}, {"formula": "K3Au2", "space_group": "C2/c", "share_of_atoms": 0.154, "formation_energy_eV_per_atom": -0.233, "structure_is_from": "our own calculations"}, {"formula": "K2Au3", "space_group": "Immm", "share_of_atoms": 0.154, "formation_energy_eV_per_atom": -0.31, "structure_is_from": "the Materials Project"}], "energy_above_that_mixture_meV_per_atom": 83}, "structure": {"cell": {"a": 15.382, "b": 8.084, "c": 6.9, "beta": 109.56}, "sites": [["K", "4i", 0.0879, 0, 0.3986], ["K", "4i", 0.3923, 0, 0.5059], ["K", "8j", 0.0929, 0.2161, 0.8832], ["Au", "4i", 0.2732, 0, 0.8322], ["O", "2a", 0, 0, 0], ["O", "4h", 0, 0.2579, 0.5]], "relaxed_in": "r²SCAN+rVV10", "before_relaxation": {"source": "a calculated one from the Alexandria database", "space_group": "C2/m", "cell": {"a": 15.981, "b": 8.33, "c": 7.037, "beta": 109.8}, "sites": [["K", "4i", 0.0862, 0, 0.3984], ["K", "4i", 0.3987, 0, 0.5186], ["K", "8j", 0.0919, 0.2135, 0.8823], ["Au", "4i", 0.2752, 0, 0.8331], ["O", "2a", 0, 0, 0], ["O", "4h", 0, 0.258, 0.5]]}}, "notes_on_the_results": {"notes": ["The relaxed crystal is itself among the listed phases, one from Alexandria.", "No moments survive from a start with parallel spins.", "The band gap is indirect, from the zone-boundary point k = (0.5, 0.5, 0) to the zone-boundary point k = (1, 0, 0). The least direct gap lies at the zone-boundary point k = (1, 0, 0). Here k is in the reciprocal axes of the conventional cell."], "on_the_method": {"known_error": "On compounds with a large volume per atom in our tests, it missed measured formation enthalpies by 0.06 eV per atom and volumes by 1.7% on average. Its competing phases and elements may have used any of our builds. Put on one zero, their energies agreed within 0.13 meV per atom in nine of ten, but about one magnetic run in fifty ended in another state."}}, "run_times": {"relaxation_and_ground_state": ["The learned potential PET-MAD, first guess at the structure, which DFT may not use (13 atoms): 9 s on 4 vCPUs (AMD EPYC).", "Our DFT code, r²SCAN+rVV10 single point, 2 runs (13 atoms): 12 s (24 k-points) and 23 s (30 k-points, spin-polarised) on 4 vCPUs (Intel Xeon).", "Our DFT code, r²SCAN+rVV10 single point (13 atoms, 120 k-points): 7 s on 16 vCPUs (AMD EPYC).", "Our DFT code, r²SCAN+rVV10 relaxation (13 atoms, 30 k-points, 4 steps): 9 s on 16 vCPUs (Intel Xeon).", "Our DFT code, r²SCAN+rVV10 single point with band energies, 2 runs (13 atoms, 30 k-points): 12 s (bands at 55 k-points) and 21 s (bands at 77 k-points) on 16 vCPUs (Intel Xeon).", "Our DFT code, r²SCAN+rVV10 single point with band energies (13 atoms, 30 k-points, bands at 15 k-points): 21 s on 4 vCPUs (Intel Xeon).", "Our DFT code, r²SCAN+rVV10+SOC single point with band energies (13 atoms, 24 k-points, bands at 11 k-points): 19 s on 16 vCPUs (Intel Xeon).", "Together these used 22 vCPU-minutes."]}}